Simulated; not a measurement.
{"formula": "SrCuTeF", "space_group": "P4/nmm", "property": "electronic permittivity and Born charges", "method": {"name": "HSE06 perturbation theory, with the ions held, on the structure from r²SCAN", "program": "dft", "known_error": "In our tests of HSE06 on 19 crystals without moments, the electronic permittivity was typically 2% from the measured one, and at worst 35% too low."}, "notes": ["The indices and the reflectance, at normal incidence, hold well below the gap and above the vibrations, and the polarisability is by Clausius and Mossotti's relation. A single permittivity is a mean over directions, and the single index and the reflectance follow from the mean electronic permittivity. The principal indices are listed lowest first, and the birefringence is their spread.", "Tensors have x along a and y in the plane of a and b, and a Born tensor is that of the atom at its site's listed position, with a row for each direction of the field.", "The structure's stability wasn't tested in HSE06.", "The values leave out spin–orbit coupling.", "The remaining notes are on the crystal's structure and ground state.", "r²SCAN puts Cu's and Ag's filled d levels too high, so such a compound's gap is typically 0.6 to 1.1 eV too narrow, and can close.", "With spin–orbit coupling a gap in r²SCAN is usually too narrow, so it needn't be nearer the real one than the gap without."], "values": {"electronic_permittivity": 5.63, "refractive_index": 2.37, "principal_refractive_indices": [2.107, 2.495, 2.495], "birefringence": 0.387, "reflectance_below_the_gap": 0.166, "electronic_polarisability_Å3_per_formula_unit": 12.0, "electronic_permittivity_tensor": [[6.22, 0, 0], [0, 6.22, 0], [0, 0, 4.44]], "born_charges_e": [{"site": "Sr", "mean": 2.9, "tensor": [[2.68, 0, 0], [0, 2.68, 0], [0, 0, 3.34]]}, {"site": "Cu", "mean": 0.78, "tensor": [[0.96, 0, 0], [0, 0.96, 0], [0, 0, 0.42]]}, {"site": "Te", "mean": -1.92, "tensor": [[-2.23, 0, 0], [0, -2.23, 0], [0, 0, -1.31]]}, {"site": "F", "mean": -1.76, "tensor": [[-1.41, 0, 0], [0, -1.41, 0], [0, 0, -2.45]]}]}, "structure": {"origin_choice": 2, "cell": {"a": 4.24, "c": 9.206}, "sites": [["Sr", "2c", 0.25, 0.25, 0.3542], ["Cu", "2a", 0.75, 0.25, 0], ["Te", "2c", 0.25, 0.25, 0.8261], ["F", "2b", 0.75, 0.25, 0.5]], "relaxed_in": "r²SCAN", "starting_structure": "a calculated one from the Materials Project"}, "ground_state": {"method": "r²SCAN", "program": "dft", "energy_above_hull_meV_per_atom": 11, "magnetic_order": "none"}, "run_times": {"this_property": ["HSE06 single point (8 atoms, 32 k-points): 17 s on 16 vCPUs (AMD EPYC).", "HSE06 DFPT permittivity and Born charges with their ground state (8 atoms, 32 k-points, 400-point k-mesh for the field's response in a reduced basis, 18-point k-mesh for the exact exchange in that response): 5.0 min on 32 vCPUs (AMD EPYC).", "Together these used 2.7 vCPU-hours."]}}